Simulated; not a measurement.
{"formula": "CaLa2Al", "space_group": "P4/mmm", "property": "plasma frequency and Fermi velocity", "method": {"name": "r²SCAN", "program": "The DFT code and BoltzTraP2 26.3.1", "known_error": "In our tests on 28 metals, its plasma frequencies missed the measured ones by 13% in the median and were mostly too high, most of all in the magnets Fe and FeSn, at 1.7 and 2.6 times the measured."}, "notes": ["BoltzTraP2 interpolated the bands from 875 irreducible k-points. The sums over the Fermi surface are at 300 K, without spin–orbit coupling, averaged over magnetic domains. The plasma frequency is Drude's, unscreened. All electrons are taken to have one mean free path λ, which isn't calculated. Correlations that make electrons heavier are left out.", "These are the figures of the magnetic order that is given, and can change much with that order."], "caution": "The crystal's structure or ground state is in some doubt; see the notes after the results.", "structure": {"cell": {"a": 3.707, "c": 10.219}, "sites": [["Ca", "1a", 0, 0, 0], ["La", "2h", 0.5, 0.5, 0.3112], ["Al", "1b", 0, 0, 0.5]], "relaxed_in": "r²SCAN", "starting_structure": "a calculated one from the Alexandria database"}, "values": {"plasma_frequency_eV": 2.06, "rms_fermi_velocity_1e5_m_per_s": 2.55, "resistivity_times_mean_free_path_1e-16_ohm_m2": 33.2, "lowest_plasma_frequency_eV": 1.73, "highest_plasma_frequency_eV": 2.2, "resistivity_times_mean_free_path_along_best_axis_1e-16_ohm_m2": 30.1, "resistivity_times_mean_free_path_along_worst_axis_1e-16_ohm_m2": 41.6}, "ground_state": {"method": "r²SCAN", "program": "dft", "energy_above_hull_meV_per_atom": 93, "magnetic_order": "antiferromagnetic", "kind_of_order_is_decided_in_this_method": false}, "notes_on_the_results": {"notes": ["The plasma frequency is 2.20 eV in the ab plane and 1.73 along c, with a root mean square of 2.06. On their own k-mesh, these sums have 0.88 states per eV and atom at the Fermi level.", "The resistivity times λ is 30.1 × 10⁻¹⁶ Ω m² in the ab plane and 41.6 along c, with a harmonic mean of 33.2.", "The remaining notes are on the crystal's structure and ground state.", "The magnetic order is undecided, since the lowest states are too close to rank with confidence. DFT often gives a metal weak moments that the real one lacks, so this one's may not be real.", "In its magnetic order, a distortion strains the crystal by up to 0.3%, which is averaged out in the structure that is given."]}, "run_times": {"this_property": ["r²SCAN single point with band energies, 7 runs (8 atoms, 784 k-points, spin-polarised): from 31 s (bands at 335 k-points) to 53 s (bands at 144 k-points) on 16 vCPUs, summing to 4.5 min.", "BoltzTraP2, band interpolation and Boltzmann transport, 4 runs (8 atoms, 14 bands): from 3 s (60 irreducible k-points) to 7 s (875 irreducible k-points) on 4 vCPUs (AMD EPYC), summing to 17 s.", "Together these used 73 vCPU-minutes."]}}